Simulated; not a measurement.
{"film": "amorphous In–Zn oxide (In:Zn = 1:3)", "defect": "one H in an oxygen vacancy", "method": "Plane-wave PAW DFT in VASP 6.6.1, with the potentials In_d, Ga_d_GW, Zn, O and H, at 450 eV, in a periodic amorphous cell of about 72 metal atoms, made self-consistent at the one k-point (¼, ¼, ¼). Each run begins with a rough one in PBEsol, which in a charged cell gives a BRMIX warning, as it starts from neutral atoms. Every run is a single point at a structure that r²SCAN relaxed in our DFT code, in a cell that a learned potential had quenched. A defect's structure is a minimum from a search about one site. It needn't be the lowest there, nor its charge the stable one. The cell has one defect for about 100 O, and a uniform background cancels any charge. Its O are matched to the perfect film's by the least movement, which also names any vacant site, and a distance from the defect is from the nearest of that site and its H. r²SCAN and LAK are meta-GGAs, and HSE06 is a screened hybrid. A shift is a core electron's binding energy, as XPS sees it, less its element's mean in the perfect cell. An initial-state shift has no hole, and is that of the depth of r²SCAN's 1s level, for the metals too. A shift with the hole comes from the cost in total energy of taking an electron from one atom's O 1s, In 3d, Ga 2p or Zn 2p shell and out of the cell, while the valence electrons relax, without spin, and the atoms and the other core electrons are held. That cost less the 1s level's depth is set against its mean over eight O, or two atoms of that metal, drawn at random from the perfect cell, and the difference is added to the initial-state shift. A defect's cell is aligned with the perfect one on the levels of the half of the atoms that lie furthest from the defect. The atoms described are any hydroxyl's O, the nearest metal to any H on metal and, where electrons are trapped, the nearby metal or pair of metals whose spheres gain most s electrons in r²SCAN. Beside an H, those must also match the metals that hold the electrons in our DFT code. If that leaves no O or no metal, the most changed one is added, which is that within 4 Å whose 1s level the defect moves most, up or down. In, Ga and Zn count as bonded to O within 2.65, 2.35 and 2.5 Å, and to H within 2.45, 2.2 and 2.25, and H to O within 1.3.", "film's_making": "The film is modelled by 7 cubic, periodic and stoichiometric cells of 153 atoms, with no surface and no hydrogen of their own. A learned potential cooled each from a melt, at 30 K/ps from 1,900 to 700 K, at no pressure. Most compositions were cooled more slowly, but those like this one then tend to crystallise. 3 more of this film's cells were dropped for beginning to crystallise. r²SCAN relaxed the cells to zero pressure, though a cube keeps a shear stress of about 1 GPa, and aged them: it put a vacancy (neutral, and +2) or a proton at each O, or a hydride beside each metal atom, relaxed, undid that and relaxed again, and kept any form that was over 0.04 eV lower with no O–O or metal–metal bond. A wider search can still find lower ones. A sputtered or ALD film isn't made so, and its structure may differ.", "known_errors": "An initial-state shift can have the wrong sign beside a defect: in our first 450 or so defects, r²SCAN's hole added 0.4 to 1.0 eV at a hydroxyl, and took 0.3 to 1.0 eV from a metal with trapped electrons, 0.2 ± 0.1 from a hydride's metal and 0.1 ± 0.2 from an O beside a vacancy. Beside a charged defect that was alone, with no free carriers, the shifts would be roughly 0.2 eV higher for each positive charge and lower for each negative one, which can be 100% of them, and that isn't added. The few drawn atoms leave the zero of the shifts with a hole unsure by about 0.04 eV, or 8% of a shift of 0.5 eV. In five defects' cells, a cutoff of 600 eV or four k-points moved r²SCAN's shifts by at most 0.01 eV, or 2% of their mean size. Between gases, such shifts were within about 5% of those of PySCF with all electrons, though each metal had only two or three gases. No larger cell was tried, and no second code has repeated a film.", "lab_check": "Against hydroxyls' measured O 1s shifts in eight crystalline hydroxides and oxyhydroxides, r²SCAN's were 14% (0.16 eV) off on average, mostly too small, which passes our bar of 25%. LAK's and HSE06's were 12% off. In amorphous InGaZnO₄, ZnGa₂O₄ and ZnAl₂O₄, seven separations of O 1s from a metal's line, less the same in that metal's own oxide, were 92% (0.23 eV) off in r²SCAN, which misses that bar, though the sources themselves scatter by 0.1 to 0.3 eV. The shifts of metal–metal bonds in GaSe and InSe had the right sign and were 33% too small, but are too few for a test. No shift at a vacancy or a hydride was checked.", "series": "XPS shifts: single H atoms in oxygen vacancies in amorphous In–Zn oxide (In:Zn = 1:3)", "cell": {"name": "cell 6, site 104", "atoms_with_no_defect": "In18 Zn54 O81", "side_Å": 12.46, "film's_density_g/cm³": 6.03}, "charge": "+1", "hydrogen_is": "H on metal", "metals_about_the_vacant_site_in_the_perfect_film": "Zn4", "atoms_within_4_Å_of_the_defect_or_described_below,_by_their_numbers_in_this_cell,_xyz_in_Å": "the vacant site: 0.21 -0.30 -0.05; H 152: 0.00 0.00 0.00; Zn 44: -1.28 0.03 -1.20; Zn 49: 0.61 1.61 0.45; Zn 62: -0.62 -1.27 1.66; Zn 33: 1.99 -1.90 -1.24; O 139: -1.59 -1.79 -1.71; O 116: 0.31 1.66 2.36; O 101: -2.75 0.94 -0.29; O 106: 2.63 1.33 0.50; O 102: 2.34 -0.38 -2.13; O 105: 1.08 -1.47 2.59; O 80: -2.01 -0.15 2.38; O 91: -1.40 1.74 -2.29; O 125: 0.10 3.24 -0.45; O 84: -1.07 -3.14 1.09; Zn 48: 1.68 -2.96 1.38; O 119: 1.19 -3.48 -0.74; Zn 38: -0.77 -3.49 -0.90; O 128: 3.13 -2.10 0.42; Zn 71: 2.91 1.46 -1.41; In 2: -1.98 3.00 -0.60; Zn 41: -3.51 -0.21 1.07; In 10: 1.88 0.57 3.11; Zn 63: 3.76 -0.43 1.04; Zn 18: 1.29 -0.39 -3.88", "about_this_form": ["The perfect film here is a lower form of the cell, to which the search for this defect led, though the drawn atoms are the first form's."], "atoms": [{"line": "O 1s of atom 119", "is": "the most changed O within 4 Å", "neighbours_(and_how_many_O_each_metal_has)": "Zn at 1.84 Å (3 O), Zn at 1.94 Å (4 O), Zn at 1.96 Å (4 O), Zn at 2.24 Å (4 O)", "from_the_defect_Å": 3.4, "in_the_perfect_film": "Zn at 1.92 Å (4 O), Zn at 1.92 Å (4 O), Zn at 1.95 Å (4 O), Zn at 2.25 Å (4 O)", "moved_from_there_Å": 0.1, "initial-state_shift_in_r²SCAN_eV": 0.29, "of_which_the_change_from_the_perfect_film_eV": 0.48, "shift_with_the_hole_eV": {"r²SCAN": 0.4, "LAK": 0.38, "HSE06": 0.38}}, {"line": "Zn 2p of atom 44", "is": "the nearest metal to an H on metal", "neighbours": "O at 1.92, 1.95 and 2.03 Å; H at 1.75 Å; nearest metal Zn at 2.96 Å", "from_the_defect_Å": 1.75, "in_the_perfect_film": "O at 1.94, 1.96, 1.97 and 2.06 Å; nearest metal Zn at 3.06 Å", "moved_from_there_Å": 0.11, "initial-state_shift_in_r²SCAN_eV": 0.88, "of_which_the_change_from_the_perfect_film_eV": 0.81, "shift_with_the_hole_eV": {"r²SCAN": 0.49, "LAK": 0.49, "HSE06": 0.53}}], "other_atoms_within_4_Å": {"columns": "the atom (and its neighbours), its distance from the defect in Å, its initial-state shift in r²SCAN, and the change in that from the perfect film, in eV", "rows": ["Zn 49 (3 O and 1 H, was 4 O) 1.78 0.81 0.70", "Zn 62 (3 O and 1 H, was 4 O) 2.14 0.97 0.87", "Zn 33 (3 O, was 4 O) 2.67 1.08 1.21", "O 139 (InZn3) 2.87 0.19 0.19", "O 116 (In2Zn) 2.90 -0.17 0.05", "O 101 (InZn3) 2.92 -0.07 0.07", "O 106 (InZn3) 2.96 0.59 0.15", "O 102 (Zn4) 2.97 0.29 0.43", "O 105 (InZn3) 3.01 0.44 0.29", "O 80 (InZn3) 3.11 0.31 0.15", "O 91 (InZn3) 3.20 0.17 0.09", "O 125 (InZn2) 3.27 -0.04 0.06", "O 84 (Zn4) 3.32 0.48 0.25", "Zn 48 (4 O) 3.36 0.45 0.12", "Zn 38 (4 O) 3.45 -0.19 0.20", "O 128 (Zn4) 3.46 0.39 0.27", "Zn 71 (4 O) 3.49 0.21 0.14", "In 2 (5 O) 3.65 0.26 0.06", "Zn 41 (4 O) 3.67 -0.27 0.04", "In 10 (5 O) 3.68 0.10 -0.01", "Zn 63 (4 O) 3.71 0.54 0.13", "Zn 18 (4 O) 3.98 -0.14 0.09"]}, "initial-state_shifts_in_r²SCAN_of_the_cell's_80_O": {"mean_change_from_the_perfect_film_of_the_12_within_4_Å_eV": 0.21, "greatest_eV": {"here": 0.64, "at_the_same_sites_in_the_perfect_film": 0.62}, "number_over_+0.8_eV": {"here": 0, "at_the_same_sites_in_the_perfect_film": 0}}, "rough_addition_to_the_shifts_beside_the_defect_if_it_were_alone,_with_no_background_or_free_carriers,_as_a_point_charge_in_the_film's_calculated_static_permittivity_eV": 0.2, "mean_seconds_for_one_hole_on_16_vCPUs,_with_the_last_two_starting_from_r²SCAN's_orbitals": {"the start in PBEsol": 214, "r²SCAN": 408, "LAK": 665, "HSE06": 1956}, "run_times": ["r²SCAN ground state, with core levels and field gradients, in VASP, 2 runs (153 atoms): 549 to 608 s each on 16 vCPUs (AMD EPYC).", "single points with a core hole in r²SCAN, then LAK, then HSE06, in VASP, 2 runs (153 atoms): 2,931 to 3,559 s each on 16 vCPUs (AMD EPYC, Intel Xeon).", "LAK ground state, with core levels and field gradients, in VASP (153 atoms): 582 s on 16 vCPUs (Intel Xeon).", "HSE06 ground state, with core levels and field gradients, in VASP (153 atoms): 2,776 s on 16 vCPUs (AMD EPYC)."]}